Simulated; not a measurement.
{"formula": "Sr2Ga2S5", "space_group": "Pbca", "property": "band gap under pressure", "method": {"name": "r²SCAN, from cells of slightly less and more volume with the shape and atoms relaxed, at 0 K", "program": "dft", "known_error": "In our tests of r²SCAN on nine mostly stiff crystals without moments, the gap's dE/d ln V was on average 1.0 eV from the measured one and its dE/dP 7 meV per GPa, though a soft crystal's error per GPa can be many times that."}, "notes": ["The remaining notes are on the crystal's structure and ground state.", "The gap in r²SCAN is typically 20 to 30% too narrow, by our tests."], "caution": "Some of these results are doubtful; see the notes after them.", "values": {"gap_slope_with_pressure_meV_per_GPa": null, "gap_slope_with_log_volume_eV": null, "least_direct_gap_slope_with_log_volume_eV": null, "hydrostatic_bulk_modulus_GPa": 44.0}, "structure": {"cell": {"a": 11.202, "b": 12.569, "c": 12.065}, "sites": [["Sr", "8c", -0.0005, 0.1972, 0.0236], ["Sr", "8c", 0.2478, 0.191, 0.7455], ["Ga", "8c", 0.06, 0.5485, 0.2039], ["Ga", "8c", 0.2245, 0.0273, 0.4633], ["S", "8c", 0.0067, 0.7181, 0.2235], ["S", "8c", 0.0709, 0.5635, 0.8834], ["S", "8c", 0.0964, 0.0243, 0.8788], ["S", "8c", 0.2355, 0.2045, 0.4851], ["S", "8c", 0.2484, 0.0396, 0.1375]], "relaxed_in": "r²SCAN", "starting_structure": "a measured one from the Crystallography Open Database"}, "ground_state": {"method": "r²SCAN", "program": "dft", "energy_above_hull_meV_per_atom": 7, "band_gap_eV": 3.16, "magnetic_order": "none"}, "notes_on_the_results": {"notes": ["With 2% less and more volume (steps of 0.02 in ln V), and the shape and atoms relaxed, the pressure changes by +0.92 and −0.84 GPa, which is a bulk modulus of 44.0 GPa. Each 1% of volume changes a by 0.32%, b by 0.39% and c by 0.29%.", "The r²SCAN gap changes by +19 meV when squeezed and by −53 meV when stretched. Those make no single slope. The squeezed side alone gives a dE/d ln V of −0.95 eV and the stretched side −2.67, and neither counts as a result.", "The least direct gap changes by +19 meV when squeezed and by −53 meV when stretched. Those make no single slope. The squeezed side alone gives a dE/d ln V of −0.95 eV and the stretched side −2.67, and neither counts as a result."]}, "run_times": {"this_property": ["r²SCAN relaxation in a fixed cell, 6 runs (72 atoms, 36 k-points): from 37 s (1 step) to 2.6 min (3 steps) on 16 vCPUs, summing to 8.9 min.", "r²SCAN single point with band energies, 3 runs (72 atoms, 8 k-points, bands at 64 k-points): 81 s to 5.1 min each on 16 vCPUs, summing to 8.3 min.", "Together these used 4.6 vCPU-hours."]}}